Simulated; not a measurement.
{"property": "migration barrier of a dopant or an impurity", "host": "BN", "host_structure": "hexagonal", "guest": "Ca", "defect": "interstitial Ca", "charge": 2, "unpaired_electrons": 0, "choice_of_charge": "Only this charge was tried. It needn't be the stable one at a given Fermi level.", "definition": "The highest point of the lowest path that was found on which the guest can travel without end in at least one direction, counted from the defect's lowest form (a form is a relaxed local minimum), at a fixed charge and spin. As for diffusion in equilibrium, the path needn't pass through that form, though a guest that starts there has to get out of it first. The guest may take a host atom's site while that atom stays beside it (within 3.3 Å for the lowest form, unless the path has a lower one, and about 4.7 Å on the way, or 0.3 Å more in the larger cell). It leaves out the energy to form the defect, and any trapping at others.", "method": "Plane-wave PAW DFT in our DFT code, on the host's measured lattice (Wyckoff, Crystal Structures, volume 1, 1963), with the supercell fixed and all atoms free, but for one far atom in each layer, whose two coordinates along the layer were fixed to keep the layers in register. Forms were relaxed from many starts and joined by climbing-image elastic bands, in r²SCAN at 420 eV, in 128 sites with one mean-value k-point. The search then went on from its low forms and hops in 432 sites with the Γ point. In all it took 44 relaxations and 27 bands in r²SCAN. r²SCAN's barrier is from single points on the deciding structures, at 520 eV with one mean-value k-point. HSE06's adds to each of those the change from r²SCAN to HSE06 in the 128-site cell, where both relaxed the forms and the bands. HSE06 had no search of its own. The barrier has no spin polarisation. Single points at 420 eV, with the searches' k-points, then tested the lowest form and the highest saddle against r²SCAN's triplet and, if that lay under 2.5 eV above, against a start with opposite spins. Warnings about magnetism can come from those. A charged cell has a uniform background, and no correction, which would nearly cancel in a barrier. There is no zero-point, thermal, spin–orbit or added dispersion term.", "known_errors": "Against measured barriers of interstitials, r²SCAN missed 13 in covalent semiconductors, mostly silicon, by 0.11 eV on average (at worst 0.75 too low); 5 of H, Li and He in TiO₂, SnO₂ and In₂O₃ by 0.42 eV on average (at worst 1.15 too low); and 10 loosely measured ones, most in nitrides, by 0.43 eV on average (at worst 1.15 too low). HSE06 did about as well. None was of a halogen or in HfO₂, ZrO₂ or Al₂O₃, and a measured barrier can include trapping or be along a harder direction. The search can miss a lower form or path. A second one, with other random starts and twice the effort, moved 3 of 97 barriers by over 0.1 eV. VASP, on the same structures, came within 0.02 eV of 18 r²SCAN barriers of closed-shell defects in hosts with a gap, on average, and 0.11 at worst.", "migration_barrier_eV": {"r2SCAN": 0.4, "HSE06": 0.45}, "r2SCAN_barrier_is_for_travel": "within the (0 0 1) plane", "directions": {"about": "These are r²SCAN's as relaxed, and those by extent count from form A. Directions and planes are in the conventional cell, and stand for their equivalents, which together may span more dimensions than one path does. All but the lowest had a lighter search, and so are upper bounds.", "r2SCAN_barriers_by_extent_of_travel_eV": {"within the (0 0 1) plane": 0.4}}, "path": {"about": "Structures and energies here are r²SCAN's as relaxed, before the final single points, and energies count from form A. A letter stands for all of a form's copies by symmetry, and a hop may be taken either way. Up to five of the lowest forms are listed, with those on the path. Other atoms than those named may lie well off their sites.", "forms": {"A": {"r2SCAN_energy_eV": 0.0, "is": "Ca between the sites. Nearest to the guest are 6 N at 2.50 to 2.51 Å and at least 6 B at 2.60 to 2.61 Å."}}, "hops": [{"hop": 1, "between": ["A", "A"], "largest_moves": "Ca by 2.5 Å", "r2SCAN_energies_along_it_eV": [0.0, 0.04, 0.23, 0.4, 0.24, 0.04, 0.0], "is_the_highest": true}], "a_sequence_of_hops_that_repeats": [1], "at_the_highest_saddle": "Nearest to the guest are 4 N at 2.32 to 2.58 Å and 4 B at 2.36 to 2.73 Å."}, "r2SCAN_as_relaxed_by_sites_in_the_supercell_eV": {"128": 0.41, "432": 0.4, "128, for the larger cell's form and saddle": 0.41}, "structures": {"about": "The cells are the host's measured ones. The atoms are those within 4.5 Å of the guest, in Å from it, as r²SCAN relaxed them. The saddle needn't lie beside the lowest form.", "space_group": "P6_3/mmc (194)", "conventional_cell_ang": [[2.504, 0.0, 0.0], [-1.252, 2.169, 0.0], [0.0, 0.0, 6.661]], "supercell_ang": [[15.024, 0.0, 0.0], [-7.512, 13.011, 0.0], [0.0, 0.0, 19.983]], "lowest_form": ["Ca 0.00 0.00 0.00", "N 1.23 -0.72 2.05", "N 1.23 0.73 -2.05", "N -0.02 -1.44 -2.05", "N -0.02 1.45 2.05", "N -1.27 -0.72 2.04", "N -1.27 0.73 -2.04", "B 1.26 -0.74 -2.15", "B 1.26 0.75 2.15", "B -0.02 -1.48 2.15", "B -0.02 1.49 -2.14", "B -1.30 -0.74 -2.14", "B -1.30 0.74 2.14", "N 2.49 -1.44 -1.95", "B 2.51 -1.45 1.92", "N 2.49 1.45 1.95", "B 2.51 1.46 -1.92", "N -0.02 -2.89 1.95", "B -0.02 -2.91 -1.92", "N -0.02 2.90 -1.94", "B -0.02 2.92 1.91", "N -2.53 -1.44 -1.94", "B -2.54 -1.45 1.91", "B -2.54 1.46 -1.91", "N -2.53 1.45 1.94", "N 3.74 -0.72 1.83", "N 3.74 0.73 -1.83", "N 2.48 -2.89 1.83", "N 1.23 -3.61 -1.82", "N 2.49 2.89 -1.82", "N 1.23 3.62 1.82", "N -1.27 -3.61 -1.82", "B 3.75 -0.72 -1.85", "B 3.75 0.73 1.85", "N -2.52 -2.89 1.82", "N -1.27 3.62 1.82", "B 2.49 -2.90 -1.85", "N -2.52 2.89 -1.82", "B 2.49 2.91 1.85", "B 1.24 -3.62 1.85", "N -3.77 -0.72 1.82", "N -3.77 0.73 -1.82", "B 1.24 3.63 -1.85", "B -1.28 -3.62 1.85", "B -2.53 -2.90 -1.85", "B -1.28 3.63 -1.84", "B -2.53 2.91 1.85", "B -3.79 -0.72 -1.84", "B -3.79 0.73 1.84"], "highest_saddle": ["Ca 0.00 0.00 0.00", "N -0.25 0.14 2.30", "B -0.25 0.14 -2.34", "N 1.02 -0.59 -2.13", "B 1.03 -0.60 2.25", "N -1.48 -0.58 -2.03", "N -0.24 1.57 -2.03", "B -1.53 -0.59 2.19", "B -0.25 1.62 2.19", "N 1.00 -2.02 1.99", "N 2.25 0.14 1.99", "B 1.03 -2.06 -2.00", "B 2.29 0.14 -2.00", "N -1.50 -2.02 1.97", "N 1.00 2.31 1.97", "B -1.50 -2.05 -1.94", "B 1.03 2.32 -1.94", "N -0.23 -2.75 -1.88", "N 2.26 1.58 -1.88", "B -2.76 0.14 -1.91", "B -1.50 2.32 -1.91", "N -2.75 0.14 1.99", "N -1.50 2.31 1.99", "B -0.25 -2.76 1.96", "B 2.27 1.60 1.96", "N -2.74 1.58 -1.84", "B -2.76 1.60 1.95", "N 2.27 -2.75 -1.84", "N 3.52 -0.58 -1.84", "B 2.27 -2.75 1.86", "B 3.52 -0.59 1.86", "N -2.74 -2.75 -1.79", "N 1.01 3.75 -1.79", "B -2.76 -2.75 1.84", "B 1.00 3.77 1.84", "N -3.99 -0.58 -1.77", "N -1.49 3.75 -1.77", "N 3.51 -2.02 1.81", "B -4.01 -0.58 1.85", "B -1.50 3.77 1.85", "B 3.53 -2.04 -1.81"]}, "warnings_in_any_run_including_those_set_aside": {"cutoff_below_recommended": "The cutoff of 420 eV is below the recommended 500 eV.", "neb_end_point": "The last end point has a residual force of 0.159 eV/Å, so the barrier from this end point is underestimated."}, "run_times": ["a first look at one charge, with several r²SCAN relaxations side by side, in our DFT code (129 atoms): 81 s on 16 vCPUs (AMD EPYC).", "a stretch of the search, which is many r²SCAN relaxations and elastic bands, in our DFT code, 2 runs (129 to 433 atoms): 2,188 to 3,068 s each on 16 vCPUs (AMD EPYC).", "r²SCAN single point, in our DFT code, 2 runs (129 atoms): 16 to 20 s each on 16 vCPUs (AMD EPYC).", "r²SCAN single point, at the higher cutoff and on the finer mesh, in our DFT code, 2 runs (433 atoms): 75 to 81 s each on 16 vCPUs (AMD EPYC).", "relaxations in r²SCAN and then in HSE06, in our DFT code (129 atoms): 60 s on 16 vCPUs (AMD EPYC).", "elastic bands in r²SCAN and then in HSE06, with their ends' relaxations, in our DFT code (129 atoms): 278 s on 16 vCPUs (AMD EPYC).", "HSE06 single point, in our DFT code (129 atoms): 47 s on 16 vCPUs (AMD EPYC).", "r²SCAN single points that test a closed shell against spin-polarised states, in our DFT code, 3 runs (129 to 433 atoms): 45 to 679 s each on 16 vCPUs (AMD EPYC)."]}